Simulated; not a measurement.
{"material": "amorphous SiO₂/largely crystalline HfO₂ with an oxide layer of 75% Ga and 25% W", "family": "dipole layers between amorphous silica and largely crystalline hafnia", "design": {"dopant": "W", "codopant": "Ga", "share": 75}, "added_cations_1e14_per_cm2": {"Ga": 5.44, "W": 1.81}, "method": "Learned potentials made this structure. NEP89 quenched the two films, and PET-MAD relaxed them, and then, with every mass set to 25 u, melted the middle of the stack at 5000 K, held it at 3200 K for 4.5 ps, cooled it to 1400 K in 9 ps and then to 100 K, and relaxed it. r²SCAN at 500 eV (PAW, Γ point, dipole correction) then relaxed it for up to 12 steps, towards 0.12 eV/Å. Atoms tagged 0 stayed where the potentials put them, and those tagged 2 moved as one body. The undoped stacks' and crystalline oxides' values were calculated beforehand in the DFT code, with the same PAW files. A threshold shift is the vacuum step of a blank, which is the same stack with a layer of HfO₂, less this stack's.", "check_against_measurements": "This method missed its check: for six elements, differences between mean shifts were 0.32 V off, where 0.25 was allowed and predicting no change gives 0.44. That supports a large change's direction, and not its size. The other quantities are unchecked. No measured shift was compared for Ga. No measured shift was compared for W.", "limits": "There is no silicon channel, gate metal or fixed charge, and the layer was put at the interface by hand. The potentials have no explicit long-range electrostatics. PET-MAD's energies favour large dipoles more than r²SCAN's do, so it probably exaggerates differences between layers. The slab's free faces can set its gap. The melt's height is fixed by an assumed volume for each oxide, which the added thickness mostly repeats.", "note": "This is one small glass. Its step scatters from glass to glass by 0.6 to 1.2 V, depending on the layer, so only the mean of many is a prediction. A state's shares are as the DFT code divides it among the atoms, and another division would give other shares.", "zero_of_the_shifts": "The blank only adds HfO₂ to HfO₂, which should shift nothing, yet its vacuum step lies 0.26 ± 0.05 V from that of the stack with no layer, for an unknown cause. So the zero of these shifts is unsure by about that much, and those from the blank were mostly more negative than the measured ones.", "threshold_shift_of_all_cells_V": {"mean": 0.185, "standard_error": 0.071, "cells": 127, "mean_from_the_stack_with_no_layer": 0.453}, "r2SCAN": {"vacuum_step_hafnia_less_silica_eV": -0.344, "slab_gap_eV": 2.054, "highest_filled_state_shares": {"Si": 0.0, "O": 0.95, "Hf": 0.05, "Ga": 0.0, "W": 0.0}, "lowest_empty_state_shares": {"Si": 0.01, "O": 0.4, "Hf": 0.05, "Ga": 0.01, "W": 0.53}, "threshold_shift_V": -1.434, "largest_force_left_eV_per_angstrom": 0.08, "dopants": {"Ga": {"effective_coordination_number": 4.04, "oxygen_bond_angstrom": 1.86, "share_of_its_oxygens_on_Si": 0.39, "share_of_its_oxygens_on_Hf": 0.65}, "W": {"effective_coordination_number": 4.77, "oxygen_bond_angstrom": 1.853, "share_of_its_oxygens_on_Si": 0.3, "share_of_its_oxygens_on_Hf": 0.7}}, "Si_O_Si_bridges": 41, "oxygens_on_one_Si": 14, "O_O_bonds": 0}, "structure_from_the_learned_potentials": {"cell_angstrom": [10.5, 10.5, 29.0], "elements": "Si O O Si O O O O O O O O O O Si O O O O Si O Si O Si O O O Si O O Si O Si Si O O O O O Si O O Si Si Si Si Si O O O O O O Si Si O O O Si Si Si Si O O O O O O Si Si O O O O O Hf O O Hf Hf O O O Hf Hf O Hf O Hf O O Hf O O O O O O O O O O Hf Hf O Hf O Hf Hf Hf O O Hf O O O O O O O O Hf O O O O O O Hf O O Hf O Hf Hf O Hf O Hf Hf Hf O O O O O O Ga O Ga W W Ga O O O O O O O O O O O Ga Ga Ga", "tags": "01100000110010110111111101010010011001101110101111100110110000110000011012222112121222122211122222122121112111112111221112112121122211112221212211111111111111111111111", "positions_angstrom": [[5.218, 5.362, 7.942], [9.251, 3.386, 15.442], [8.614, 3.651, 9.356], [4.324, 3.213, 6.053], [1.137, 1.319, 5.869], [6.629, 0.207, 6.072], [0.399, 10.289, 8.023], [4.559, 6.758, 7.383], [3.155, 4.14, 9.908], [2.575, 1.564, 12.736], [2.836, 3.386, 5.412], [2.194, 7.564, 6.599], [0.898, 8.552, 10.044], [7.838, 1.337, 8.189], [1.757, 3.408, 9.334], [9.606, 8.022, 11.968], [4.456, 1.588, 6.182], [8.906, 8.807, 9.606], [4.204, 6.554, 11.154], [0.16, 1.467, 11.28], [5.707, 5.779, 9.424], [4.433, 9.78, 9.374], [3.753, 0.233, 10.504], [6.647, 1.687, 12.083], [0.028, 6.51, 5.451], [0.518, 10.437, 11.775], [10.154, 7.907, 7.604], [8.637, 7.562, 10.642], [5.563, 3.87, 5.177], [4.366, 4.037, 7.476], [0.608, 8.82, 11.634], [4.326, 9.26, 6.231], [7.028, 4.199, 5.879], [9.584, 4.916, 9.07], [9.188, 6.19, 9.987], [3.38, 8.829, 8.595], [7.637, 2.713, 6.087], [5.415, 8.639, 10.002], [7.394, 0.334, 12.522], [1.472, 2.885, 6.148], [2.433, 4.913, 12.169], [7.103, 7.243, 11.1], [5.597, 7.088, 10.432], [0.607, 7.782, 6.281], [2.285, 1.851, 14.303], [0.201, 0.11, 6.402], [6.417, 7.214, 14.254], [3.852, 9.81, 12.961], [1.611, 8.097, 12.651], [7.23, 2.912, 13.099], [7.7, 8.296, 14.053], [1.792, 2.91, 7.739], [9.182, 0.542, 6.091], [3.808, 4.935, 11.206], [8.206, 2.094, 9.557], [9.522, 5.233, 7.5], [6.922, 2.053, 10.541], [1.329, 2.206, 10.369], [10.381, 8.952, 8.836], [7.81, 1.194, 6.587], [5.103, 0.162, 6.624], [3.623, 8.076, 7.17], [0.614, 4.55, 9.455], [9.418, 1.298, 10.255], [5.194, 0.178, 8.231], [0.514, 9.245, 5.567], [6.644, 5.122, 7.174], [0.252, 3.848, 5.675], [9.777, 5.136, 5.913], [3.794, 0.622, 12.105], [1.608, 3.408, 14.369], [8.309, 4.967, 5.191], [0.155, 4.415, 20.163], [5.396, 8.409, 21.998], [5.398, 5.69, 21.814], [1.9, 6.944, 23.395], [1.899, 5.691, 21.814], [5.864, 8.48, 18.126], [9.47, 7.15, 14.27], [5.394, 1.689, 23.387], [7.062, 9.494, 20.228], [3.645, 0.396, 23.752], [3.693, 9.682, 20.039], [7.146, 9.527, 22.284], [0.147, 4.282, 22.301], [1.894, 3.164, 22.005], [4.751, 1.936, 16.83], [7.143, 2.836, 23.821], [8.893, 1.689, 23.389], [8.896, 3.167, 22.008], [4.208, 3.742, 17.54], [8.382, 1.805, 16.845], [9.252, 3.227, 18.02], [7.146, 8.091, 23.817], [1.89, 0.441, 21.8], [8.9, 5.695, 21.82], [8.893, 0.442, 21.8], [1.898, 8.411, 21.997], [2.234, 7.24, 19.367], [0.144, 2.836, 23.823], [5.395, 0.438, 21.799], [1.001, 8.347, 17.416], [3.646, 4.279, 22.294], [1.914, 9.162, 19.256], [8.815, 5.734, 18.391], [5.35, 3.903, 19.343], [3.648, 8.093, 23.816], [1.856, 5.375, 19.68], [9.781, 4.868, 16.819], [1.94, 6.873, 16.43], [8.647, 8.441, 18.192], [3.571, 4.436, 20.105], [5.397, 6.943, 23.396], [6.579, 2.378, 16.416], [5.24, 1.92, 19.029], [7.14, 5.89, 13.654], [7.143, 0.394, 23.756], [3.65, 5.648, 23.768], [7.687, 0.755, 18.402], [0.01, 8.64, 15.072], [6.096, 5.402, 18.04], [3.647, 9.527, 22.28], [7.2, 4.025, 20.147], [3.822, 6.698, 16.872], [7.147, 5.648, 23.774], [5.078, 1.567, 12.347], [8.897, 8.414, 22.006], [5.906, 9.965, 15.308], [8.771, 9.922, 19.38], [5.397, 3.163, 22.002], [0.154, 5.648, 23.777], [1.893, 1.689, 23.388], [1.941, 0.03, 17.61], [5.451, 10.378, 19.366], [7.384, 7.045, 17.642], [0.19, 9.633, 20.057], [0.148, 9.529, 22.282], [0.142, 0.394, 23.757], [8.899, 6.946, 23.402], [4.828, 8.784, 16.412], [7.146, 4.281, 22.299], [2.601, 6.316, 14.385], [3.644, 2.837, 23.817], [0.151, 8.092, 23.816], [10.198, 2.336, 12.579], [4.946, 7.577, 13.778], [1.169, 5.322, 17.666], [4.921, 5.223, 16.572], [8.663, 6.434, 15.982], [6.028, 4.384, 13.489], [1.456, 5.1, 13.664], [0.838, 9.966, 16.274], [3.195, 8.287, 13.641], [3.545, 1.819, 15.259], [4.534, 0.012, 17.495], [5.018, 4.24, 11.963], [1.217, 0.759, 14.959], [9.908, 0.181, 17.033], [10.374, 5.624, 13.002], [2.797, 8.737, 15.513], [5.019, 4.438, 14.966], [0.462, 5.832, 15.322], [8.519, 0.897, 14.921], [6.218, 7.19, 15.899], [8.932, 2.406, 13.884], [8.902, 4.324, 19.609], [7.302, 10.176, 14.209]]}, "structure_after_r2SCAN": {"cell_angstrom": [10.5, 10.5, 29.0], "elements": "Si O O Si O O O O O O O O O O Si O O O O Si O Si O Si O O O Si O O Si O Si Si O O O O O Si O O Si Si Si Si Si O O O O O O Si Si O O O Si Si Si Si O O O O O O Si Si O O O O O Hf O O Hf Hf O O O Hf Hf O Hf O Hf O O Hf O O O O O O O O O O Hf Hf O Hf O Hf Hf Hf O O Hf O O O O O O O O Hf O O O O O O Hf O O Hf O Hf Hf O Hf O Hf Hf Hf O O O O O O Ga O Ga W W Ga O O O O O O O O O O O Ga Ga Ga", "tags": "01100000110010110111111101010010011001101110101111100110110000110000011012222112121222122211122222122121112111112111221112112121122211112221212211111111111111111111111", "positions_angstrom": [[5.218, 5.362, 7.942], [9.401, 3.197, 15.294], [8.629, 3.628, 9.362], [4.324, 3.213, 6.053], [1.137, 1.319, 5.869], [6.629, 0.207, 6.072], [0.399, 10.289, 8.023], [4.559, 6.758, 7.383], [3.189, 4.171, 9.831], [2.638, 1.448, 12.689], [2.836, 3.386, 5.412], [2.194, 7.564, 6.599], [0.92, 8.487, 9.99], [7.838, 1.337, 8.189], [1.789, 3.414, 9.32], [9.662, 7.959, 11.917], [4.456, 1.588, 6.182], [8.913, 8.814, 9.602], [4.281, 6.5, 11.23], [0.258, 1.413, 11.208], [5.704, 5.78, 9.418], [4.452, 9.759, 9.362], [3.78, 0.201, 10.483], [6.712, 1.514, 12.042], [0.028, 6.51, 5.451], [0.576, 10.372, 11.697], [10.154, 7.907, 7.604], [8.66, 7.55, 10.621], [5.563, 3.87, 5.177], [4.366, 4.037, 7.476], [0.654, 8.751, 11.586], [4.326, 9.26, 6.231], [7.028, 4.199, 5.879], [9.596, 4.893, 9.069], [9.174, 6.173, 9.954], [3.38, 8.829, 8.595], [7.637, 2.713, 6.087], [5.421, 8.607, 9.984], [7.426, 0.138, 12.44], [1.472, 2.885, 6.148], [2.531, 4.755, 12.129], [7.128, 7.249, 11.084], [5.625, 7.072, 10.442], [0.607, 7.782, 6.281], [2.422, 1.7, 14.275], [0.201, 0.11, 6.402], [6.542, 7.057, 14.158], [3.895, 9.656, 12.888], [1.659, 8.0, 12.57], [7.334, 2.738, 13.02], [7.797, 8.158, 13.984], [1.792, 2.91, 7.739], [9.182, 0.542, 6.091], [3.884, 4.865, 11.162], [8.257, 2.062, 9.552], [9.522, 5.233, 7.5], [6.975, 1.94, 10.519], [1.423, 2.172, 10.32], [10.381, 8.952, 8.836], [7.81, 1.194, 6.587], [5.103, 0.162, 6.624], [3.623, 8.076, 7.17], [0.626, 4.534, 9.461], [9.505, 1.269, 10.185], [5.194, 0.178, 8.231], [0.514, 9.245, 5.567], [6.644, 5.122, 7.174], [0.252, 3.848, 5.675], [9.777, 5.136, 5.913], [3.854, 0.507, 12.092], [1.764, 3.251, 14.379], [8.309, 4.967, 5.191], [0.264, 3.853, 19.928], [5.463, 7.676, 21.736], [5.464, 4.957, 21.552], [1.966, 6.211, 23.133], [1.965, 4.958, 21.552], [5.906, 8.124, 17.957], [9.575, 6.976, 14.208], [5.461, 0.956, 23.125], [7.144, 8.978, 19.976], [3.711, -0.337, 23.49], [3.763, 9.01, 19.85], [7.212, 8.794, 22.022], [0.213, 3.549, 22.039], [1.96, 2.431, 21.743], [5.017, 1.395, 16.626], [7.21, 2.103, 23.559], [8.96, 0.956, 23.127], [8.963, 2.434, 21.746], [4.445, 3.28, 17.288], [8.573, 1.548, 16.738], [9.343, 3.007, 17.857], [7.212, 7.358, 23.555], [1.956, -0.293, 21.538], [8.967, 4.962, 21.558], [8.96, -0.291, 21.538], [1.965, 7.678, 21.735], [2.31, 6.658, 18.87], [0.211, 2.102, 23.561], [5.461, -0.295, 21.537], [1.032, 8.008, 17.22], [3.713, 3.546, 22.032], [1.955, 8.652, 19.061], [8.976, 5.509, 18.316], [5.47, 3.416, 19.092], [3.714, 7.359, 23.554], [1.96, 4.782, 19.443], [9.88, 4.595, 16.679], [2.103, 6.482, 16.53], [8.708, 8.229, 17.901], [3.628, 3.795, 19.845], [5.464, 6.21, 23.134], [6.783, 2.131, 16.299], [5.371, 1.416, 18.816], [7.208, 5.78, 13.433], [7.21, -0.339, 23.494], [3.716, 4.914, 23.506], [7.925, 0.521, 18.31], [0.064, 8.51, 14.927], [6.233, 5.041, 17.9], [3.714, 8.794, 22.018], [7.31, 3.492, 19.911], [4.039, 6.384, 16.65], [7.214, 4.915, 23.512], [5.15, 1.431, 12.348], [8.964, 7.68, 21.744], [6.007, 9.979, 15.345], [8.851, 9.592, 19.25], [5.463, 2.43, 21.74], [0.221, 4.915, 23.515], [1.96, 0.956, 23.126], [1.991, -0.351, 17.616], [5.462, 9.845, 19.214], [7.495, 6.761, 17.53], [0.22, 8.962, 19.867], [0.215, 8.796, 22.02], [0.208, -0.339, 23.495], [8.966, 6.213, 23.14], [4.924, 8.457, 16.197], [7.213, 3.548, 22.037], [2.712, 6.144, 14.294], [3.711, 2.104, 23.555], [0.218, 7.359, 23.554], [10.312, 2.289, 12.493], [5.05, 7.597, 13.91], [1.328, 4.747, 17.434], [5.09, 4.837, 16.426], [8.76, 6.154, 15.845], [6.16, 4.23, 13.296], [1.55, 4.929, 13.629], [0.992, 9.696, 16.145], [3.218, 8.135, 13.584], [3.747, 1.6, 15.123], [4.492, -0.44, 17.372], [5.134, 4.113, 11.78], [1.4, 0.575, 14.922], [10.069, -0.042, 16.86], [10.475, 5.481, 12.944], [2.856, 8.525, 15.447], [5.137, 4.329, 14.731], [0.593, 5.695, 15.26], [8.68, 0.7, 14.767], [6.426, 6.979, 15.786], [9.038, 2.232, 13.777], [8.974, 4.083, 19.496], [7.387, 10.022, 14.159]]}, "run_times": ["melt and quench of 2 cells with the learned potential PET-MAD, 64 runs (167 atoms): 2,090 to 6,713 s each on 4 vCPUs (AMD EPYC, Intel Xeon).", "r²SCAN relaxation, 127 runs (167 atoms): 114 to 1,337 s each on 16 vCPUs (AMD EPYC, Intel Xeon).", "HSE06 single point, 4 runs (167 atoms): 432 to 1,443 s each on 16 vCPUs (AMD EPYC, Intel Xeon)."]}